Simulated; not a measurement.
{"formula": "Mg2PtAu", "space_group": "P4/mmm", "property": "Mössbauer parameters", "of": {"nucleus": "197Au"}, "method": {"name": "r²SCAN", "program": "dft", "known_error": "Those of linear gold(I) were 11 to 38% too small, and those of square-planar gold(III) up to 1.9 mm/s off, most of all where the measured one is near zero."}, "notes": ["Spin–orbit coupling is left out, which can move the gradients at and beside Pt and Au. In our tests it moved some heavy elements' by next to nothing, and Bi's in Bi₂Se₃ by over half.", "The line was fitted to shifts from −1.47 to +2.45 mm/s, so one outside that range may be further off."], "caution": "The crystal's structure or ground state is in some doubt; see the notes after the results.", "structure": {"cell": {"a": 3.095, "c": 6.876}, "sites": [["Mg", "2g", 0, 0, 0.2371], ["Pt", "1c", 0.5, 0.5, 0], ["Au", "1d", 0.5, 0.5, 0.5]], "relaxed_in": "r²SCAN", "starting_structure": "a calculated one from the Alexandria database"}, "values": {"sites": {"Au": {"isomer_shift_mm_per_s": null, "quadrupole_splitting_mm_per_s": 0.54, "Vzz_1e21_V_per_m2": 5.07, "asymmetry": 0.27, "Vzz_axis": "along c"}}}, "ground_state": {"method": "r²SCAN", "program": "dft", "energy_above_hull_meV_per_atom": 12, "magnetic_order": "none"}, "notes_on_the_results": {"notes": ["The parameters are for atoms at rest. Velocities are for the γ ray of 77.3 keV. The splitting has the sign of eQVzz, for the ground level's tabulated quadrupole moment Q of +547 mb (Stone, IAEA, INDC(NDS)-0833, 2021).", "At Au the isomer shift comes out as +4.31 mm/s.", "By Löwdin's projections in the DFT code, Au's d orbitals hold 9.83 electrons, and dxy + dx²−y² − (dxz + dyz)/2 − dz² is −0.01, with z along the axis of Vzz. These counts move charge from anions to cations, so they compare only between sites with like neighbours, and to about 0.03 electron. A positive imbalance makes Vzz more positive, but uneven p orbitals, which aren't counted, often outweigh it.", "The isomer shift is against a source in Pt, from the density at the nucleus by a straight line that is fitted to the measured shifts of 12 sites. It misses those by nearly a fifth of their range, so the shift isn't given as a value.", "The remaining notes are on the crystal's structure and ground state.", "The crystal's relaxation began in space group Pmmm with 4 atoms in the primitive cell, and ended within 0.03 Å of the higher symmetry of space group P4/mmm.", "Learned potentials relaxed some other structures of this formula and put them higher, and DFT didn't calculate them, so one may still be lower."]}, "run_times": {"this_property": ["r²SCAN single point with electric field gradients (4 atoms, 14,872 k-points): 1.9 min on 4 vCPUs (Intel Xeon).", "r²SCAN single point with electric field gradients on a coarser k-mesh as a check (4 atoms, 5,776 k-points): 30 s on 4 vCPUs (Intel Xeon).", "r²SCAN single point (4 atoms, 3,136 k-points): 32 s on 4 vCPUs (AMD EPYC).", "Together these used 12 vCPU-minutes."]}}